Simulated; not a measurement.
{"formula": "Cs2BaZn3F12", "space_group": "R-3m", "property": "relaxed structure and formation energy", "method": {"name": "r²SCAN", "program": "dft", "known_error": "On oxides and halides in our tests, it missed measured formation enthalpies by 0.07 eV per atom and volumes by 1% on average. Its competing phases and elements may have used any of our builds. Put on one zero, their energies agreed within 0.13 meV per atom in nine of ten, but about one magnetic run in fifty ended in another state."}, "notes": ["A learned potential took the relaxation's first steps, and DFT finished it. No distortion of lower symmetry was looked for, except any that an order of spins or orbitals brings, so the crystal may be unstable against one.", "The hull is built from a list of measured and predicted phases of these elements, in the same method. Most of those were relaxed by a learned potential and then loosely by DFT, which in a few left the potential's cell as it was.", "The states at the Fermi level are averaged over about 0.1 eV.", "A label such as F1 counts that element's sites, in the structure's order.", "The formation energy is relative to bcc Cs, bcc Ba, hcp Zn and F₂ molecules.", "Our list of phases has no other structure of this formula, so none was compared.", "Without a U, r²SCAN can turn an insulating oxide or halide with moments into a metal.", "r²SCAN can give a metal moments that are too large, or that the real one lacks, and can choose the wrong order."], "caution": "Some of these results are doubtful; see the notes after them.", "values": {"formation_energy_eV_per_atom": -2.719, "energy_above_hull_meV_per_atom": 13, "cohesive_energy_eV_per_atom": 3.74, "band_gap_eV": 0.0, "states_at_fermi_level_per_eV_per_atom": 0.23, "unenhanced_sommerfeld_coefficient_mJ_per_K2_per_mol_of_atoms": 0.55, "density_g_per_cm3": 4.66, "volume_Å3_per_atom": 16.37, "magnetic_order": "ferromagnetic", "kind_of_order_is_decided_in_this_method": false, "net_moment_μB_per_formula_unit": 2.0, "dimensions_of_bonding": 3, "is_polar": false, "nearest_neighbours_Å": {"Zn–F": 1.88, "Ba–F": 2.67, "Cs–F": 2.89}, "neighbours": {"Cs": "9 F (3 at 2.89, 3 at 3.17 and 3 at 3.53 Å) [6 more F at 3.81 Å]", "Ba": "12 F (6 at 2.67 and 6 at 3.09 Å)", "Zn": "6 F (2 at 1.88 and 4 at 2.00 Å) [ZnF₆ octahedron, angles 86 to 94°]", "F1": "2 Zn at 2.00 Å (144° apart), 1 Ba at 3.09 Å and 2 Cs at 3.17 and 3.53 Å", "F2": "1 Zn at 1.88 Å, 1 Ba at 2.67 Å and 1 Cs at 2.89 Å"}, "shortest_distances_of_other_pairs_Å": {"Ba–Zn": 3.67, "Cs–Cs": 3.78, "Zn–Zn": 3.8}, "lowest_mixture_of_other_formulas": [{"formula": "CsZn2F6", "space_group": "Fd-3m", "share_of_atoms": 0.7, "formation_energy_eV_per_atom": -2.483, "structure_is_by_analogy": true}, {"formula": "BaF2", "space_group": "Fm-3m", "share_of_atoms": 0.167, "formation_energy_eV_per_atom": -4.183, "structure_is_from": "the Materials Project"}, {"formula": "Cs2ZnF5", "space_group": "P4/mmm", "share_of_atoms": 0.089, "formation_energy_eV_per_atom": -2.551, "structure_is_from": "Alexandria"}, {"formula": "CsF3", "space_group": "R-3m", "share_of_atoms": 0.044, "formation_energy_eV_per_atom": -1.58, "structure_is_from": "our own calculations"}], "energy_above_that_mixture_meV_per_atom": 13}, "structure": {"cell": {"a": 7.602, "c": 17.664}, "sites": [["Cs", "6c", 0, 0, 0.393], ["Ba", "3a", 0, 0, 0], ["Zn", "9d", 0.5, 0, 0.5], ["F", "18h", 0.124, 0.876, 0.1486], ["F", "18h", 0.1482, 0.8518, 0.728]], "relaxed_in": "r²SCAN", "before_relaxation": {"source": "a calculated one from the Alexandria database", "space_group": "R-3m", "cell": {"a": 7.759, "c": 17.984}, "sites": [["Cs", "6c", 0, 0, 0.3909], ["Ba", "3a", 0, 0, 0], ["Zn", "9d", 0.5, 0, 0.5], ["F", "18h", 0.1246, 0.8754, 0.1485], ["F", "18h", 0.1496, 0.8504, 0.7271]]}}, "notes_on_the_results": {"notes": ["Through its 12 F, Ba shares faces with 6 Zn. Through its 6 F, Zn shares faces with 2 Ba, and corners with 4 Zn (Zn–F–Zn 144°). That count leaves out Cs.", "The relaxed crystal is itself among the listed phases, one from Alexandria.", "The magnetic order is undecided, since the lowest states are too close to rank with confidence.", "Its Fermi level lies about 0.3 eV below a gap of about 6.1 eV, with 2 holes between them for every 18 atoms."]}, "run_times": {"relaxation_and_ground_state": ["The learned potential PET-MAD, first guess at the structure, which DFT may not use (18 atoms): 14 s on 4 vCPUs (AMD EPYC).", "r²SCAN single point, 3 runs (18 atoms): from 10 s (4×4×4 k-mesh, light settings) to 17 s (4×4×4 k-mesh, spin-polarised, light settings) on 4 vCPUs (Intel Xeon), summing to 40 s.", "r²SCAN single point, 10 runs (spin-polarised): from 5 s (36 atoms, 32 k-points, light settings) to 31 s (18 atoms, 7×7×7 k-mesh) on 16 vCPUs, summing to 3.0 min.", "r²SCAN relaxation (18 atoms, 5×5×5 k-mesh, spin-polarised, 5 steps): 21 s on 16 vCPUs (Intel Xeon).", "r²SCAN single point with band energies, 2 runs (18 atoms, 400 k-points, spin-polarised): 12 s (bands at 4 k-points) and 20 s (bands at 101 k-points) on 16 vCPUs (AMD EPYC).", "Together these used 66 vCPU-minutes."]}}